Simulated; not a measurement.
{"formula": "Rb3Ta2AsS11", "space_group": "Cc", "property": "relaxed structure and ground state", "method": {"name": "HSEsol", "program": "dft", "in_general": "The crystal is relaxed with density functional theory in a plane-wave PAW code, using HSEsol, a hybrid of PBEsol with a quarter of exact exchange at short range, with spin. DFT starts from a learned potential's guess (PET-MAD or PET-OMat) where that lies near the starting structure, and from the starting structure too where the guess goes far. A few collinear magnetic orders are tried wherever a moment survives, and the relaxation keeps the starting symmetry unless such an order lowers it. All this is at 0 K, for perfectly ordered crystals, without zero-point energy, spin–orbit coupling, a Hubbard U or long-range dispersion forces. Here r²SCAN relaxes each crystal first and searches its magnetic orders. HSEsol then relaxes it again on a coarser k-mesh, and its energy is corrected to the usual mesh by the change that r²SCAN shows between the two. In HSE06, where we tested it, that leaves an error of about 2 meV per atom in an insulator, and up to 20 in a metal. Where both functionals give a crystal no moments and a gap of over 0.15 eV, and r²SCAN shows that the coarser mesh displaces its structure, that is corrected in the same way.", "caveats": ["HSEsol keeps HSE06's screening length, which HSE06's authors chose partly by its agreement with 13 solids' measured band gaps, and this crystal may have been among them."]}, "structure": {"cell": {"a": 14.411, "b": 13.005, "c": 9.59, "beta": 98.52}, "sites": [["Rb", "4a", 0, 0.0661, 0], ["Rb", "4a", 0.1179, 0.4162, 0.7577], ["Rb", "4a", 0.2497, 0.0726, 0.6623], ["Ta", "4a", 0.2, 0.2306, 0.2771], ["Ta", "4a", 0.3869, 0.2943, 0.094], ["As", "4a", 0.4653, 0.1595, 0.8323], ["S", "4a", 0.0325, 0.1643, 0.6819], ["S", "4a", 0.0988, 0.3018, 0.0749], ["S", "4a", 0.1167, 0.3415, 0.4268], ["S", "4a", 0.1344, 0.0845, 0.3293], ["S", "4a", 0.2065, 0.2096, 0.0245], ["S", "4a", 0.2986, 0.4521, 0.0365], ["S", "4a", 0.3032, 0.4034, 0.2409], ["S", "4a", 0.3286, 0.2543, 0.4718], ["S", "4a", 0.3663, 0.1732, 0.3041], ["S", "4a", 0.4028, 0.3148, 0.843], ["S", "4a", 0.4036, 0.1094, 0.0256]], "relaxed_in": "HSEsol", "starting_structure": "a measured one from the Crystallography Open Database", "before_relaxation": {"space_group": "Cc", "cell": {"a": 14.44, "b": 12.801, "c": 9.569, "beta": 99.29}, "sites": [["Rb", "4a", 0, 0.0663, 0], ["Rb", "4a", 0.1193, 0.4194, 0.7569], ["Rb", "4a", 0.2507, 0.0773, 0.6703], ["Ta", "4a", 0.2014, 0.2295, 0.277], ["Ta", "4a", 0.3872, 0.2915, 0.0916], ["As", "4a", 0.4683, 0.1561, 0.8298], ["S", "4a", 0.0332, 0.1669, 0.6801], ["S", "4a", 0.0978, 0.3037, 0.073], ["S", "4a", 0.1197, 0.3425, 0.4296], ["S", "4a", 0.1335, 0.0831, 0.33], ["S", "4a", 0.2045, 0.2077, 0.0213], ["S", "4a", 0.3, 0.4543, 0.0349], ["S", "4a", 0.306, 0.4042, 0.241], ["S", "4a", 0.3334, 0.2501, 0.4741], ["S", "4a", 0.3675, 0.1667, 0.303], ["S", "4a", 0.4019, 0.3134, 0.838], ["S", "4a", 0.4046, 0.1026, 0.0206]]}}, "values": {"volume_Å3_per_atom": 26.14, "density_g_per_cm3": 3.91, "formation_energy_eV_per_atom": -0.958, "band_gap_eV": 2.76, "least_direct_gap_eV": 2.84, "magnetic_order": "none"}, "measured": ["Measured at 100 K: a = 14.440 Å, b = 12.801 Å, c = 9.569 Å and β = 99.29° (Bera et al., Journal of the American Chemical Society, 2008; COD 4101694). The relaxed volume is 1.8% larger. In the measured cell, the relaxed fractional coordinates put every atom within 0.11 Å of its measured place."], "notes_on_the_results": {"notes": ["Relaxed Rb₃Ta₂AsS₁₁: space group Cc, 34 atoms in the primitive cell, 26.14 Å³ per atom, 3.91 g/cm³", "Neighbours: Rb1 has 11 S at 3.32 to 4.07 Å and 1 Ta at 4.05 Å [1 more S at 4.20 Å]. Rb2 has 11 S at 3.32 to 4.06 Å and 1 As at 3.98 Å [1 more S at 4.27 Å]. Rb3 has 10 S at 3.21 to 4.08 Å and 1 As at 3.48 Å [1 more S at 4.25 Å]. Ta1 has 7 S at 2.21 to 2.75 Å [distorted TaS₇ pentagonal bipyramid]. Ta2 has 7 S at 2.21 to 2.81 Å [distorted TaS₇ pentagonal bipyramid]. As has 3 S (1 at 2.22, 1 at 2.24 and 1 at 2.27 Å) and 2 Rb at 3.48 and 3.98 Å. S1 and S4 have 1 Ta at 2.21 Å and 4 Rb at 3.21 to 3.54 Å. S2 and S6 have 1 S at 2.05 to 2.08 Å, 1 Ta at 2.43 Å (S–S–Ta 65°) and 3 Rb (2 at 3.32 to 3.48 and 1 at 3.98 to 4.06 Å). S3 has 1 As at 2.24 Å, 1 Ta at 2.47 Å (As–S–Ta 107°) and 2 Rb at 3.32 and 3.55 Å. S5 has 1 S at 2.08 Å, 2 Ta at 2.45 and 2.81 Å and 4 Rb at 3.49 to 4.03 Å. S7 has 1 S at 2.05 Å, 2 Ta at 2.44 and 2.75 Å and 2 Rb at 3.50 and 3.58 Å. S8 has 1 S at 2.06 Å, 1 Ta at 2.45 Å (S–S–Ta 66°) and 2 Rb at 3.29 and 3.38 Å. S9 has 1 S at 2.06 Å, 2 Ta at 2.49 and 2.61 Å and 2 Rb at 3.77 and 3.90 Å. S10 has 1 As at 2.22 Å, 1 Ta at 2.47 Å (As–S–Ta 93°) and 3 Rb (1 at 3.78, 1 at 4.07 and 1 at 4.08 Å). S11 has 1 As at 2.27 Å, 1 Ta at 2.51 Å (As–S–Ta 90°) and 3 Rb (1 at 3.55, 1 at 3.62 and 1 at 3.87 Å). The shortest Ta–Ta distance is 3.53 Å.", "Formation energy: −0.958 eV per atom, from bcc Rb (space group Im-3m), bcc Ta (space group Im-3m), black As (space group Cmce; HSEsol puts this form 19 meV per atom lower than grey As) and orthorhombic S₈ (space group Fddd).", "Magnetism: no moments.", "r²SCAN had relaxed the crystal to 27.15 Å³ per atom.", "Band gap (HSEsol): 2.76 eV, indirect, from Γ to a point near k = (0.88, 0, −0.57). The least direct gap is 2.84 eV, at a point near k = (0.86, 0, 0.37). On this structure r²SCAN's gap is 2.17 eV, and its least direct gap is 2.25 eV. Here k is in the reciprocal axes of the conventional cell."]}, "run_times": {"this_calculation": ["The learned potential PET-MAD, first guess at the structure, which DFT may not use (34 atoms): 19 s on 4 vCPUs (AMD EPYC).", "r²SCAN single point, 3 runs (34 atoms): from 16 s (12 k-points, spin-polarised) to 24 s (48 k-points) on 16 vCPUs (AMD EPYC), summing to 60 s.", "r²SCAN single point (34 atoms, 9 k-points): 18 s on 4 vCPUs (AMD EPYC).", "r²SCAN relaxation (34 atoms, 12 k-points, 8 steps): 27 s on 16 vCPUs (AMD EPYC).", "HSEsol relaxation (34 atoms, 9 k-points, 7 steps): 15 min on 32 vCPUs (Intel Xeon).", "r²SCAN single point with band energies, 3 runs (34 atoms, 12 k-points): from 24 s (bands at 35 k-points) to 36 s (bands at 59 k-points) on 16 vCPUs (AMD EPYC), summing to 89 s.", "HSEsol single point with band energies (34 atoms, 12 k-points, bands at 2 k-points): 3.3 min on 32 vCPUs (AMD EPYC).", "Together these used 11 vCPU-hours."]}}